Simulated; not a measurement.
{"formula": "Ca3BiRu4O14", "space_group": "R-3m", "property": "band gap and magnetic moments under pressure", "method": {"name": "r²SCAN, from cells of slightly less and more volume with the shape and atoms relaxed, at 0 K", "program": "dft", "known_error": "In our tests of r²SCAN on nine mostly stiff crystals without moments, the gap's dE/d ln V was on average 1.0 eV from the measured one and its dE/dP 7 meV per GPa, though a soft crystal's error per GPa can be many times that, and those tests say nothing of a magnet's slopes."}, "notes": ["The remaining notes are on the crystal's structure and ground state.", "With spin–orbit coupling a gap in r²SCAN is usually too narrow, so it needn't be nearer the real one than the gap without.", "The magnetic orders were compared without spin–orbit coupling, which is strong on Ru, and can change which is lowest.", "r²SCAN can choose the wrong magnetic order, or give one to a crystal that really has none."], "caution": "Some of these results are doubtful; see the notes after them.", "structure": {"cell": {"a": 7.201, "c": 17.653}, "sites": [["Ca", "9d", 0.5, 0, 0.5], ["Bi", "3a", 0, 0, 0], ["Ru", "3b", 0, 0, 0.5], ["Ru", "9e", 0.5, 0, 0], ["O", "6c", 0, 0, 0.1225], ["O", "18h", 0.1314, 0.8686, 0.4403], ["O", "18h", 0.1372, 0.8628, 0.6888]], "relaxed_in": "r²SCAN", "starting_structure": "a guess, made by putting other elements into another crystal's structure, and relaxing or resizing it with learned potentials"}, "values": {"gap_slope_with_pressure_meV_per_GPa": 6.9, "gap_slope_with_log_volume_eV": -1.16, "least_direct_gap_slope_with_log_volume_eV": -1.15, "log_moment_slope_with_log_volume": 0.66, "hydrostatic_bulk_modulus_GPa": 170}, "ground_state": {"method": "r²SCAN", "program": "dft", "energy_above_hull_meV_per_atom": 0, "band_gap_eV": 0.1, "band_gap_with_spin_orbit_eV": 0.0, "magnetic_order": "antiferromagnetic"}, "notes_on_the_results": {"notes": ["With 1% less and more volume (steps of 0.01 in ln V), and the shape and atoms relaxed, in the same magnetic order, the pressure changes by +1.73 and −1.66 GPa, which is a bulk modulus of 170 GPa. Each 1% of volume changes a by 0.33% and c by 0.33%.", "The r²SCAN gap changes by +11 meV when squeezed and by −12 meV when stretched, so dE/d ln V is −1.16 eV and dE/dP is 6.9 meV per GPa.", "The gap stays direct, so the least direct gap has nearly the same slope.", "The integral of the spin density's size, which is 0.34 μB per atom, changes by −0.66% when squeezed and by +0.67% when stretched, so d ln m/d ln V is 0.66.", "Spin–orbit coupling closes the gap in r²SCAN, so these values, which leave it out, may be far off.", "The remaining notes are on the crystal's structure and ground state.", "In its magnetic order, a distortion shifts atoms by up to 0.05 Å, which is averaged out in the structure that is given.", "Without a U, the gap in r²SCAN of a compound with moments on an open d shell can be several times too narrow."]}, "run_times": {"this_property": ["r²SCAN relaxation in a fixed cell, 7 runs (44 atoms, 72 k-points, spin-polarised): from 1.8 min (1 step) to 7.2 min (7 steps) on 16 vCPUs, summing to 24 min.", "r²SCAN single point with band energies, 3 runs (44 atoms, 72 k-points, spin-polarised): from 5.2 min (bands at 95 k-points) to 5.7 min (bands at 149 k-points) on 16 vCPUs (Intel Xeon), summing to 16 min.", "Together these used 11 vCPU-hours."]}}